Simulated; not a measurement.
{"material": "NbAl₃ on 6H-SiC(0001)", "family": "contacts to silicon carbide", "design": {"semiconductor": "6H-SiC", "face": "(0001)", "contact": "NbAl3"}, "name": "NbAl₃ on 6H-SiC(0001)", "semiconductor": "6H-SiC", "semiconductor_face": "(0001)", "contact": "NbAl3", "contact_structure": "D0₂₂", "contact_space_group": "I4/mmm", "spin": "none, so any magnetic order is left out", "terminating_element": null, "segregated_element": null, "method": "Periodic cells of alternating semiconductor and contact, each with two interfaces and its own orientation of the contact, which takes the strain. The learned potential PET-MAD chose each cell's endings and arrangement. Our DFT code then relaxed all but the semiconductor's middle in r²SCAN (PAW, 480 eV). A barrier joins r²SCAN's Fermi level to the bulk's HSE06 band edges through the electrostatic potential in that middle, with spin–orbit coupling in the valence edge. It is the named face's, and the interface energy is the mean of that face's and the opposite one's. The interface energy is against the bulk semiconductor and the strained contact, whose strain energy is the learned potential's, at the chemical potentials given, which are in the middle of any range that is left free, and against the pure element for any added atoms. That with no reservoir has each cell at the potentials that favour it least, of those that the two crystals allow. A relaxation has settled once its forces are under 0.12 eV/Å and the next step promises under 0.03 eV, or once they are under 0.35 eV/Å and two steps have gained under 0.03 eV.", "check_against_measurements": {"summary": "This method failed its comparison with measurements on such contacts. Against 8 published barriers of cleanly laid or reacted contacts on bare 6H-SiC, it was 0.39 eV off (root mean square), and 0.18 eV too high on average. Seven more, on oxygen-covered 3C-SiC, were 0.71 eV too low. Over all 15, the difference between two contacts was 0.51 eV off, which is worse than the 0.41 eV of predicting none, and had the right sign in only 12 of 23 pairs that differ by 0.2 eV or more. Most compounds, and interface energies, are unchecked. The calculated gaps are 0.11 to 0.14 eV under the measured ones in Hara's thesis (Kyoto University). So these values are this method's, and aren't known to be a real contact's.", "properties": {}}, "notes": ["with one cell, the barrier is that of the arrangement found, and another search could give a different one", "on this polar face the barrier is rough, as the potential's slope in the semiconductor's middle is followed in a straight line to the face", "every interface is clean and at 0 K; the search lets the outer 3 to 4 Å of each crystal mix, which for a reactive metal can take up most or all of the contact, as that may be only 11 Å thick", "the search is short and can miss the lowest arrangement, and the barriers have no image lowering or band bending", "the k-mesh is shifted to leave out the zone's centre, so states at a band's very edge aren't sampled; a negative barrier means that the Fermi level lies in the band, and its size is rough", "VASP supplied the band edges' small steps from the k-mesh to the true extrema, and the spin–orbit shift", "the search could add or remove outer atoms, so the element that meets the contact needn't be the one that usually ends this face"], "electron_barrier_eV": 1.22, "hole_barrier_eV": 1.69, "hse06_band_gap_eV": 2.91, "interface_energy_J_per_m2": 1.77, "interface_energy_with_no_reservoir_J_per_m2": 2.09, "values_are": "means over the cells", "cells_without_a_result": 0, "barrier_standard_error_eV": 0.27, "barrier_standard_error_is": "from the 0.27 eV by which such a contact's cells usually scatter", "chemical_potentials_against_the_elements_eV": {"Si": -0.36, "C": -0.36, "Nb": -0.96, "Al": -0.32}, "cells": [{"contact_face": "(001)", "contact_strains_percent": [2.1, -1.7], "area_angstrom2": 73.8, "formula": "C81Al53Nb15Si82", "electron_barrier_eV": 1.22, "hole_barrier_eV": 1.69, "interface_energy_J_per_m2": 1.77, "rough_electron_barrier_at_the_opposite_face_eV": 1.92, "k_mesh": [6, 2, 1], "largest_force_eV_per_angstrom": 0.075, "relaxation_settled": true, "thickest_mixed_layer_angstrom": 0.1, "contact_atoms": 68, "contact_atoms_over_3.6_angstrom_from_the_semiconductors": 46, "structure_from_the_learned_potential": {"lattice_angstrom": [[0.0, 5.329, 0.0], [-13.845, -2.664, 0.0], [-1.228, 0.814, 37.923]], "species": ["Nb", "Nb", "Al", "Al", "Al", "Al", "Al", "Nb", "Nb", "Nb", "Al", "Al", "Al", "Al", "Al", "Al", "Al", "Al", "Al", "C", "C", "C", "C", "C", "C", "C", "C", "C", "Si", "Si", "Si", "Si", "Si", "Si", "Si", "Si", "Si", "C", "C", "C", "C", "C", "C", "C", "C", "C", "Si", "Si", "Si", "Si", "Si", "Si", "Si", "Si", "Si", "C", "C", "C", "C", "C", "C", "C", "C", "C", "Si", "Si", "Si", "Si", "Si", "Si", "Si", "Si", "Si", "C", "C", "C", "C", "C", "C", "C", "C", "C", "Si", "Si", "Si", "Si", "Si", "Si", "Si", "Si", "Si", "C", "C", "C", "C", "C", "C", "C", "C", "C", "Si", "Si", "Si", "Si", "Si", "Si", "Si", "Si", "Si", "C", "C", "C", "C", "C", "C", "C", "C", "C", "Si", "Si", "Si", "Si", "Si", "Si", "Si", "Si", "Si", "C", "C", "C", "C", "C", "C", "C", "C", "C", "Si", "Si", "Si", "Si", "Si", "Si", "Si", "Si", "Si", "C", "C", "C", "C", "C", "C", "C", "C", "C", "Si", "Si", "Si", "Si", "Si", "Si", "Si", "Si", "Si", "C", "C", "C", "C", "C", "C", "C", "C", "C", "Si", "Si", "Si", "Si", "Si", "Si", "Si", "Si", "Si", "Al", "Al", "Al", "Al", "Al", "Al", "Al", "Al", "Al", "Si", "Nb", "Nb", "Al", "Al", "Al", "Nb", "Al", "Al", "Nb", "Nb", "Al", "Al", "Al", "Al", "Al", "Al", "Al", "Al", "Al", "Al", "Al", "Al", "Al", "Al", "Al", "Nb", "Nb", "Nb", "Nb", "Nb", "Al", "Al", "Al", "Al", "Al", "Al", "Al", "Al", "Al", "Al"], "cartesian_positions_angstrom": [[-1.672, 4.779, -14.5], [-4.486, 2.295, -14.494], [-4.402, -0.383, -14.475], [-12.788, 2.184, -14.434], [-1.755, 2.129, -14.446], [-9.993, -0.466, -14.414], [-7.224, 2.22, -14.43], [-7.183, -0.45, -14.417], [-12.804, -0.475, -14.413], [-10.01, 2.197, -14.388], [-3.083, 3.563, -12.423], [-0.189, 3.5, -12.383], [-5.974, 3.548, -12.381], [-8.87, 3.554, -12.347], [-11.124, 0.823, -12.343], [-8.184, 0.881, -12.324], [-5.091, 0.922, -12.322], [-1.048, 0.781, -12.314], [-11.828, -1.834, -12.318], [-3.078, 3.556, -10.419], [-1.5, 0.888, -10.391], [-4.652, 0.879, -10.391], [-0.003, 3.552, -10.378], [-6.151, 3.551, -10.376], [-7.735, 0.896, -10.367], [-9.208, -1.769, -10.364], [-10.794, 0.882, -10.359], [-12.265, -1.787, -10.36], [-3.077, 1.77, -9.844], [-1.54, 4.435, -9.784], [-4.616, 4.436, -9.783], [-13.816, -0.885, -9.771], [-6.186, 1.782, -9.768], [-7.684, -0.881, -9.762], [-9.258, 1.786, -9.758], [-12.318, 1.774, -9.755], [-10.744, -0.884, -9.75], [-3.077, 1.771, -7.915], [-1.543, 4.439, -7.883], [-4.613, 4.437, -7.881], [-13.836, -0.891, -7.872], [-6.163, 1.775, -7.87], [-7.686, -0.885, -7.864], [-9.241, 1.779, -7.86], [-12.313, 1.775, -7.858], [-10.762, -0.888, -7.854], [-1.542, 2.66, -7.262], [-4.612, 2.659, -7.26], [-3.078, 0.001, -7.258], [-0.007, -0.003, -7.242], [-6.148, -0.001, -7.242], [-7.697, 2.666, -7.238], [-9.226, 0.002, -7.233], [-12.305, -0.0, -7.233], [-10.775, 2.665, -7.23], [-12.308, -0.001, -5.337], [-9.229, 0.001, -5.336], [-10.772, 2.664, -5.334], [-6.152, -0.0, -5.342], [-7.693, 2.665, -5.34], [-3.078, 0.001, -5.352], [-4.614, 2.662, -5.353], [-0.004, -0.0, -5.342], [-1.542, 2.662, -5.354], [-0.004, 1.776, -4.724], [-10.768, -0.888, -4.719], [-12.31, 1.776, -4.72], [-7.69, -0.888, -4.721], [-9.231, 1.777, -4.719], [-4.613, 4.439, -4.727], [-6.152, 1.776, -4.725], [-1.542, 4.439, -4.727], [-3.077, 1.775, -4.727], [0.0, 1.776, -2.831], [-10.768, -0.888, -2.831], [-12.307, 1.776, -2.831], [-7.692, -0.888, -2.831], [-9.23, 1.776, -2.831], [-4.615, 4.441, -2.831], [-6.153, 1.776, -2.831], [-1.538, 4.441, -2.831], [-3.077, 1.776, -2.831], [-1.538, 0.888, -2.204], [-12.307, -1.776, -2.204], [0.0, 3.553, -2.204], [-9.23, -1.776, -2.204], [-10.768, 0.888, -2.204], [-6.153, 3.553, -2.204], [-7.692, 0.888, -2.204], [-3.077, 3.553, -2.204], [-4.615, 0.888, -2.204], [-1.538, 0.888, -0.317], [-12.307, -1.776, -0.317], [0.0, 3.553, -0.317], [-9.23, -1.776, -0.317], [-10.768, 0.888, -0.317], [-6.153, 3.553, -0.317], [-7.692, 0.888, -0.317], [-3.077, 3.553, -0.317], [-4.615, 0.888, -0.317], [-12.307, 0.0, 0.314], [-9.23, 0.0, 0.314], [-10.768, 2.664, 0.314], [-6.153, 0.0, 0.314], [-7.692, 2.664, 0.314], [-3.077, 0.0, 0.314], [-4.615, 2.664, 0.314], [0.0, 0.0, 0.314], [-1.538, 2.664, 0.314], [-12.307, 0.0, 2.206], [-9.23, 0.0, 2.206], [-10.768, 2.664, 2.206], [-6.153, 0.0, 2.206], [-7.692, 2.664, 2.206], [-3.077, 0.0, 2.206], [-4.615, 2.664, 2.206], [0.0, 0.0, 2.206], [-1.538, 2.664, 2.206], [-1.538, 0.888, 2.831], [-12.307, -1.776, 2.831], [0.0, 3.553, 2.831], [-9.23, -1.776, 2.831], [-10.768, 0.888, 2.831], [-6.153, 3.553, 2.831], [-7.692, 0.888, 2.831], [-3.077, 3.553, 2.831], [-4.615, 0.888, 2.831], [-1.539, 0.888, 4.725], [-12.308, -1.775, 4.723], [-0.002, 3.552, 4.723], [-9.23, -1.774, 4.719], [-10.771, 0.889, 4.72], [-6.151, 3.554, 4.72], [-7.692, 0.89, 4.719], [-3.075, 3.552, 4.724], [-4.613, 0.889, 4.724], [-0.001, 1.777, 5.351], [-10.769, -0.887, 5.345], [-12.309, 1.777, 5.348], [-7.691, -0.887, 5.343], [-9.232, 1.778, 5.343], [-4.612, 4.44, 5.349], [-6.153, 1.778, 5.345], [-1.539, 4.44, 5.352], [-3.076, 1.776, 5.353], [-7.69, -0.886, 7.23], [-9.235, 1.778, 7.232], [-6.155, 1.78, 7.234], [-10.766, -0.886, 7.235], [-12.312, 1.778, 7.239], [-4.609, 4.442, 7.242], [-1.54, 4.44, 7.247], [-0.003, 1.778, 7.248], [-3.074, 1.777, 7.254], [-6.151, 0.003, 7.857], [-7.697, 2.667, 7.858], [-10.773, 2.668, 7.86], [-9.226, 0.002, 7.861], [-12.304, 0.0, 7.865], [-4.62, 2.664, 7.871], [-0.005, 5.329, 7.872], [-3.072, 0.0, 7.876], [-1.537, 2.668, 7.884], [-6.14, -0.002, 9.746], [-7.71, 2.663, 9.751], [-12.299, -0.004, 9.762], [-10.787, 2.665, 9.76], [-9.216, -0.001, 9.763], [-0.016, 5.322, 9.774], [-4.628, 2.66, 9.776], [-3.065, -0.005, 9.792], [-1.537, 2.668, 9.805], [-9.246, 1.775, 10.396], [-12.32, 1.771, 10.399], [-7.672, -0.897, 10.398], [-4.618, 4.441, 10.402], [-10.757, -0.894, 10.407], [-6.179, 1.757, 10.407], [-13.83, -0.912, 10.426], [-3.086, 1.768, 10.43], [-1.534, 4.442, 10.437], [-1.544, 1.694, 12.812], [-4.278, 1.678, 12.833], [-12.638, -0.985, 12.836], [-9.909, -0.948, 12.858], [-7.004, 1.655, 12.862], [-9.775, 1.723, 12.87], [-4.304, 4.355, 12.87], [-12.585, 1.686, 12.876], [-7.139, -1.009, 12.872], [-1.527, 4.381, 12.911], [-0.189, 3.028, 14.879], [-2.886, 0.34, 14.896], [-5.68, 0.349, 14.885], [-0.137, 0.367, 14.892], [-11.24, 0.356, 14.896], [-5.671, 3.016, 14.912], [-8.458, 3.018, 14.903], [-2.932, 3.003, 14.9], [-11.231, 3.02, 14.932], [-8.468, 0.354, 14.928], [-4.298, 4.348, 17.063], [-1.53, 1.68, 17.07], [-9.843, -0.98, 17.087], [-7.079, 1.694, 17.072], [-12.616, 1.686, 17.077], [-4.301, 1.678, 17.067], [-1.531, 4.343, 17.072], [-9.85, 1.683, 17.086], [-7.073, -0.968, 17.073], [-12.612, -0.977, 17.079], [-5.692, 3.029, 19.189], [-2.917, 0.341, 19.194], [-11.229, 3.015, 19.227], [-8.462, 0.361, 19.214], [-0.152, 3.008, 19.215], [-8.463, 3.025, 19.207], [-5.689, 0.366, 19.181], [-0.146, 0.344, 19.202], [-11.232, 0.35, 19.22], [-2.916, 3.004, 19.182], [-7.068, -0.943, 21.323], [-4.303, 1.689, 21.312], [-12.615, -0.978, 21.361], [-9.84, 1.68, 21.362], [-1.54, 4.313, 21.326], [-7.07, 1.723, 21.332], [-4.303, 4.35, 21.298], [-12.617, 1.682, 21.361], [-9.838, -0.982, 21.362], [-1.539, 1.649, 21.335]]}, "structure_relaxed_in_r2scan": {"lattice_angstrom": [[0.0, 5.329, 0.0], [-13.845, -2.664, 0.0], [-1.206, 0.839, 38.002]], "species": ["Nb", "Nb", "Al", "Al", "Al", "Al", "Al", "Nb", "Nb", "Nb", "Al", "Al", "Al", "Al", "Al", "Al", "Al", "Al", "Al", "C", "C", "C", "C", "C", "C", "C", "C", "C", "Si", "Si", "Si", "Si", "Si", "Si", "Si", "Si", "Si", "C", "C", "C", "C", "C", "C", "C", "C", "C", "Si", "Si", "Si", "Si", "Si", "Si", "Si", "Si", "Si", "C", "C", "C", "C", "C", "C", "C", "C", "C", "Si", "Si", "Si", "Si", "Si", "Si", "Si", "Si", "Si", "C", "C", "C", "C", "C", "C", "C", "C", "C", "Si", "Si", "Si", "Si", "Si", "Si", "Si", "Si", "Si", "C", "C", "C", "C", "C", "C", "C", "C", "C", "Si", "Si", "Si", "Si", "Si", "Si", "Si", "Si", "Si", "C", "C", "C", "C", "C", "C", "C", "C", "C", "Si", "Si", "Si", "Si", "Si", "Si", "Si", "Si", "Si", "C", "C", "C", "C", "C", "C", "C", "C", "C", "Si", "Si", "Si", "Si", "Si", "Si", "Si", "Si", "Si", "C", "C", "C", "C", "C", "C", "C", "C", "C", "Si", "Si", "Si", "Si", "Si", "Si", "Si", "Si", "Si", "C", "C", "C", "C", "C", "C", "C", "C", "C", "Si", "Si", "Si", "Si", "Si", "Si", "Si", "Si", "Si", "Al", "Al", "Al", "Al", "Al", "Al", "Al", "Al", "Al", "Si", "Nb", "Nb", "Al", "Al", "Al", "Nb", "Al", "Al", "Nb", "Nb", "Al", "Al", "Al", "Al", "Al", "Al", "Al", "Al", "Al", "Al", "Al", "Al", "Al", "Al", "Al", "Nb", "Nb", "Nb", "Nb", "Nb", "Al", "Al", "Al", "Al", "Al", "Al", "Al", "Al", "Al", "Al"], "cartesian_positions_angstrom": [[-1.69, 4.785, -14.489], [-4.488, 2.272, -14.488], [-4.456, -0.41, -14.464], [-12.788, 2.191, -14.377], [-1.732, 2.136, -14.456], [-10.017, -0.48, -14.351], [-7.231, 2.178, -14.382], [-7.247, -0.492, -14.445], [-12.793, -0.469, -14.431], [-10.008, 2.184, -14.415], [-3.09, 3.561, -12.398], [-0.167, 3.461, -12.355], [-5.991, 3.609, -12.363], [-8.918, 3.472, -12.319], [-11.102, 0.897, -12.317], [-8.144, 0.785, -12.3], [-4.927, 0.991, -12.281], [-1.152, 0.74, -12.288], [-11.865, -1.758, -12.298], [-3.076, 3.561, -10.406], [-1.509, 0.896, -10.366], [-4.64, 0.881, -10.355], [-0.01, 3.557, -10.37], [-6.143, 3.555, -10.377], [-7.728, 0.895, -10.361], [-9.205, -1.772, -10.352], [-10.795, 0.882, -10.352], [-12.268, -1.786, -10.355], [-3.074, 1.783, -9.806], [-1.542, 4.437, -9.768], [-4.612, 4.435, -9.769], [-13.818, -0.882, -9.762], [-6.179, 1.787, -9.762], [-7.679, -0.886, -9.754], [-9.252, 1.781, -9.749], [-12.318, 1.775, -9.75], [-10.747, -0.884, -9.745], [-3.075, 1.775, -7.894], [-1.541, 4.442, -7.871], [-4.611, 4.441, -7.871], [-13.834, -0.887, -7.866], [-6.162, 1.775, -7.867], [-7.686, -0.884, -7.86], [-9.24, 1.781, -7.856], [-12.314, 1.777, -7.856], [-10.759, -0.887, -7.853], [-1.538, 2.663, -7.25], [-4.614, 2.664, -7.251], [-3.076, 0.002, -7.248], [-0.004, 0.001, -7.237], [-6.149, -0.001, -7.238], [-7.695, 2.667, -7.235], [-9.226, 0.004, -7.231], [-12.302, 0.002, -7.232], [-10.775, 2.666, -7.229], [-12.306, 0.0, -5.337], [-9.228, 0.002, -5.337], [-10.77, 2.665, -5.336], [-6.151, 0.0, -5.342], [-7.692, 2.666, -5.34], [-3.077, 0.002, -5.347], [-4.614, 2.663, -5.348], [-0.002, 0.0, -5.341], [-1.539, 2.664, -5.347], [-0.001, 1.776, -4.722], [-10.767, -0.887, -4.719], [-12.308, 1.777, -4.719], [-7.69, -0.886, -4.72], [-9.23, 1.778, -4.719], [-4.614, 4.44, -4.725], [-6.153, 1.776, -4.723], [-1.54, 4.442, -4.724], [-3.077, 1.776, -4.724], [0.0, 1.776, -2.831], [-10.768, -0.888, -2.831], [-12.307, 1.776, -2.831], [-7.692, -0.888, -2.831], [-9.23, 1.776, -2.831], [-4.615, 4.441, -2.831], [-6.153, 1.776, -2.831], [-1.538, 4.441, -2.831], [-3.077, 1.776, -2.831], [-1.538, 0.888, -2.204], [-12.307, -1.776, -2.204], [0.0, 3.553, -2.204], [-9.23, -1.776, -2.204], [-10.768, 0.888, -2.204], [-6.153, 3.553, -2.204], [-7.692, 0.888, -2.204], [-3.077, 3.553, -2.204], [-4.615, 0.888, -2.204], [-1.538, 0.888, -0.317], [-12.307, -1.776, -0.317], [0.0, 3.553, -0.317], [-9.23, -1.776, -0.317], [-10.768, 0.888, -0.317], [-6.153, 3.553, -0.317], [-7.692, 0.888, -0.317], [-3.077, 3.553, -0.317], [-4.615, 0.888, -0.317], [-12.307, 0.0, 0.314], [-9.23, 0.0, 0.314], [-10.768, 2.664, 0.314], [-6.153, 0.0, 0.314], [-7.692, 2.664, 0.314], [-3.077, 0.0, 0.314], [-4.615, 2.664, 0.314], [0.0, 0.0, 0.314], [-1.538, 2.664, 0.314], [-12.307, 0.0, 2.206], [-9.23, 0.0, 2.206], [-10.768, 2.664, 2.206], [-6.153, 0.0, 2.206], [-7.692, 2.664, 2.206], [-3.077, 0.0, 2.206], [-4.615, 2.664, 2.206], [0.0, 0.0, 2.206], [-1.538, 2.664, 2.206], [-1.538, 0.888, 2.831], [-12.307, -1.776, 2.831], [0.0, 3.553, 2.831], [-9.23, -1.776, 2.831], [-10.768, 0.888, 2.831], [-6.153, 3.553, 2.831], [-7.692, 0.888, 2.831], [-3.077, 3.553, 2.831], [-4.615, 0.888, 2.831], [-1.538, 0.883, 4.73], [-12.31, -1.775, 4.725], [-0.002, 3.549, 4.725], [-9.23, -1.778, 4.717], [-10.775, 0.888, 4.719], [-6.149, 3.555, 4.719], [-7.693, 0.889, 4.717], [-3.075, 3.546, 4.725], [-4.613, 0.888, 4.725], [-0.003, 1.775, 5.358], [-10.767, -0.888, 5.343], [-12.311, 1.776, 5.349], [-7.691, -0.888, 5.337], [-9.235, 1.775, 5.338], [-4.609, 4.439, 5.349], [-6.155, 1.778, 5.341], [-1.54, 4.434, 5.355], [-3.075, 1.771, 5.358], [-7.685, -0.887, 7.222], [-9.239, 1.776, 7.224], [-6.157, 1.778, 7.228], [-10.764, -0.888, 7.232], [-12.316, 1.778, 7.242], [-4.606, 4.44, 7.243], [-1.538, 4.431, 7.253], [-0.0, 1.777, 7.26], [-3.078, 1.772, 7.261], [-6.147, 0.0, 7.858], [-7.703, 2.665, 7.849], [-10.775, 2.665, 7.861], [-9.218, 0.001, 7.854], [-12.296, -0.0, 7.873], [-4.626, 2.661, 7.873], [-0.008, 5.326, 7.883], [-3.07, -0.007, 7.886], [-1.54, 2.659, 7.9], [-6.134, -0.011, 9.744], [-7.72, 2.66, 9.735], [-12.28, -0.006, 9.776], [-10.788, 2.662, 9.756], [-9.197, 0.001, 9.75], [-0.011, 5.318, 9.782], [-4.645, 2.651, 9.779], [-3.065, -0.014, 9.798], [-1.539, 2.658, 9.838], [-9.254, 1.776, 10.39], [-12.317, 1.772, 10.415], [-7.659, -0.906, 10.391], [-4.612, 4.431, 10.418], [-10.721, -0.895, 10.403], [-6.208, 1.749, 10.4], [-13.809, -0.917, 10.446], [-3.112, 1.759, 10.442], [-1.532, 4.442, 10.447], [-1.521, 1.71, 12.882], [-4.186, 1.674, 12.881], [-12.704, -0.944, 12.869], [-9.994, -0.975, 12.861], [-6.9, 1.695, 12.852], [-9.705, 1.699, 12.877], [-4.34, 4.356, 12.893], [-12.555, 1.721, 12.898], [-7.205, -0.972, 12.872], [-1.52, 4.392, 12.927], [-0.171, 3.05, 14.969], [-2.885, 0.344, 14.961], [-5.672, 0.359, 14.93], [-0.138, 0.398, 14.956], [-11.237, 0.367, 14.942], [-5.656, 3.025, 14.959], [-8.445, 3.026, 14.935], [-2.909, 2.996, 14.99], [-11.228, 3.032, 14.97], [-8.459, 0.362, 14.955], [-4.301, 4.362, 17.122], [-1.524, 1.696, 17.14], [-9.842, -0.972, 17.124], [-7.062, 1.701, 17.118], [-12.602, 1.692, 17.129], [-4.295, 1.691, 17.135], [-1.526, 4.357, 17.137], [-9.834, 1.694, 17.12], [-7.069, -0.961, 17.115], [-12.606, -0.965, 17.137], [-5.683, 3.03, 19.278], [-2.913, 0.364, 19.284], [-11.218, 3.027, 19.288], [-8.454, 0.367, 19.278], [-0.141, 3.02, 19.295], [-8.454, 3.032, 19.255], [-5.688, 0.365, 19.245], [-0.138, 0.354, 19.263], [-11.222, 0.363, 19.27], [-2.908, 3.03, 19.25], [-7.076, -0.95, 21.404], [-4.298, 1.701, 21.408], [-12.611, -0.958, 21.436], [-9.827, 1.677, 21.429], [-1.522, 4.34, 21.411], [-7.067, 1.726, 21.414], [-4.298, 4.364, 21.394], [-12.596, 1.704, 21.431], [-9.844, -0.984, 21.426], [-1.53, 1.666, 21.42]]}}], "notes_on_the_results": {"notes": ["the search could add or remove atoms at the chemical potentials given, as if from a reservoir, and the interface energy includes what that gained; had the two crystals been their only source, with pure elements left over, the same cells would give 2.09 J/m², or less if those elements reacted in turn"]}, "run_times": ["structure search with the learned potential PET-MAD, 2 runs (131 to 231 atoms): 441 to 1,009 s each on 16 vCPUs (AMD EPYC, Intel Xeon).", "r²SCAN relaxation in our DFT code (231 atoms): 317 s on 16 vCPUs (AMD EPYC).", "r²SCAN single point in our DFT code (231 atoms): 497 s on 16 vCPUs (AMD EPYC)."]}